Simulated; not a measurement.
{"formula": "RbLaF4", "space_group": "P4/mmm", "property": "relaxed structure and formation energy", "method": {"name": "r²SCAN", "program": "dft", "known_error": "On oxides and halides in our tests, it missed measured formation enthalpies by 0.07 eV per atom and volumes by 1% on average. Its competing phases and elements may have used any of our builds. Put on one zero, their energies agreed within 0.13 meV per atom in nine of ten, but about one magnetic run in fifty ended in another state."}, "notes": ["A learned potential took the relaxation's first steps, and DFT finished it. No distortion of lower symmetry was looked for, except any that an order of spins or orbitals brings, so the crystal may be unstable against one.", "The hull is built from a list of measured and predicted phases of these elements, in the same method. Most of those were relaxed by a learned potential and then loosely by DFT, which in a few left the potential's cell as it was.", "The formation energy is relative to bcc Rb, double hcp La and F₂ molecules.", "The gap of a halide in r²SCAN is typically 25 to 35% too narrow, by our tests."], "values": {"formation_energy_eV_per_atom": -3.983, "energy_above_hull_meV_per_atom": 24, "cohesive_energy_eV_per_atom": 5.35, "band_gap_eV": 7.04, "gap_is_direct": false, "least_direct_gap_eV": 7.06, "density_g_per_cm3": 4.54, "volume_Å3_per_atom": 18.31, "magnetic_order": "none", "dimensions_of_bonding": 3, "is_polar": false, "nearest_neighbours_Å": {"La–F": 2.44, "Rb–F": 2.82}, "neighbours": {"Rb": "8 F at 2.82 Å [distorted RbF₈ cube]", "La": "8 F at 2.44 Å [LaF₈ cube]", "F": "2 La at 2.44 Å (114° apart) and 2 Rb at 2.82 Å"}, "lowest_mixture_of_other_formulas": [{"formula": "Rb2LaF5", "space_group": "Pnma", "share_of_atoms": 0.667, "formation_energy_eV_per_atom": -3.715, "structure_is_from": "Alexandria"}, {"formula": "LaF3", "space_group": "P-3c1", "share_of_atoms": 0.333, "formation_energy_eV_per_atom": -4.508, "structure_is_from": "the Materials Project"}], "energy_above_that_mixture_meV_per_atom": -3}, "measured": ["Measured on RbLaF4 (Pnma): volume 16.84 Å³/atom (295 K, diffraction)."], "structure": {"cell": {"a": 4.097, "c": 6.542}, "sites": [["Rb", "1a", 0, 0, 0], ["La", "1d", 0.5, 0.5, 0.5], ["F", "4i", 0, 0.5, 0.2962]], "relaxed_in": "r²SCAN", "before_relaxation": {"source": "a calculated one from the Alexandria database", "space_group": "P4/mmm", "cell": {"a": 4.124, "c": 6.62}, "sites": [["Rb", "1a", 0, 0, 0], ["La", "1d", 0.5, 0.5, 0.5], ["F", "4i", 0, 0.5, 0.298]]}}, "notes_on_the_results": {"notes": ["Through its 8 F, La shares edges with 4 La. That count leaves out Rb.", "The crystal lies 24 meV per atom above another structure of this formula, a measured one (COD 4328355) in space group Pnma. That structure has a formation energy of −4.007 eV per atom and 16.8 Å³ per atom, and is listed with 24 atoms in its primitive cell. On its own mesh of k-points, that structure's gap is 7.1 eV in r²SCAN.", "No moments survive from a start with parallel spins.", "The band gap is indirect, from M to A. The least direct gap lies at A."]}, "run_times": {"relaxation_and_ground_state": ["The learned potential PET-MAD, first guess at the structure, which DFT may not use (6 atoms): 8 s on 4 vCPUs (AMD EPYC).", "r²SCAN single point, 2 runs (6 atoms): 10 s (96 k-points, spin-polarised) and 11 s (384 k-points) on 4 vCPUs (Intel Xeon).", "r²SCAN relaxation (6 atoms, 96 k-points, 5 steps): 12 s on 4 vCPUs (Intel Xeon).", "r²SCAN single point with band energies, 2 runs (6 atoms, 96 k-points): 8 s (bands at 12 k-points) and 10 s (bands at 79 k-points) on 4 vCPUs (Intel Xeon).", "Together these used 3.9 vCPU-minutes."]}}